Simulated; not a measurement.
{"formula": "NiSnF4", "space_group": "P-1", "property": "band gap", "method": {"name": "HSE06, without phonons or spin–orbit coupling, but for the values that name the coupling", "program": "dft", "known_error": "In our tests on 44 magnetic insulators of 3d metals, HSE06 missed the measured gap, mostly an edge of absorption, by 0.7 eV on average, and was usually too wide."}, "notes": ["Whether the gap is direct is judged in the zone of the magnetic cell, which is twice as large as the crystal's primitive cell and folds its bands.", "Excitations within a partly filled d shell can absorb light far below this gap.", "That is with the moments along c, and is only an estimate, since a magnet's band edges may be other states in the two methods.", "The remaining notes are on the crystal's structure and ground state.", "r²SCAN+U can choose the wrong magnetic order, or give one to a crystal that really has none."], "structure": {"cell": {"a": 4.989, "b": 5.419, "c": 6.609, "alpha": 73.2, "beta": 70.74, "gamma": 89.8}, "sites": [["Ni", "1a", 0, 0, 0], ["Ni", "1e", 0.5, 0.5, 0], ["Sn", "2i", 0.2326, 0.7323, 0.57], ["F", "2i", 0.0181, 0.9698, 0.3072], ["F", "2i", 0.1855, 0.4514, 0.3014], ["F", "2i", 0.2354, 0.3476, 0.8818], ["F", "2i", 0.3484, 0.8292, 0.8785]], "relaxed_in": "r²SCAN+U (U = 2.4 eV on Ni)", "starting_structure": "a calculated one from the Alexandria database"}, "values": {"band_gap_eV": 4.29, "gap_type": "indirect", "least_direct_gap_eV": 4.35, "band_gap_with_spin_orbit_eV": 4.27, "sizes_of_the_largest_moments_within_atomic_spheres_μB": {"Ni": 1.76}}, "ground_state": {"method": "r²SCAN+U", "program": "dft", "energy_above_hull_meV_per_atom": 20, "band_gap_eV": 3.53, "band_gap_with_spin_orbit_eV": 3.51, "magnetic_order": "antiferromagnetic"}, "notes_on_the_results": {"notes": ["The gap with spin–orbit coupling is HSE06's, less the 0.02 eV that the coupling takes from the gap in r²SCAN+U on this structure."]}, "run_times": {"this_property": ["HSE06 single point with band energies (24 atoms, 18 k-points, bands at 7 k-points, spin-polarised): 71 s on 16 vCPUs (AMD EPYC)."]}}